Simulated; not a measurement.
{"formula": "K4VBr6", "space_group": "R-3c", "property": "magnetic ordering temperature, exchange couplings and magnons", "method": {"name": "r²SCAN+U+rVV10 (U = 1 eV on V) fit to collinear orders' energies, with a classical Monte Carlo", "program": "The DFT code and UppASD 6.0.2", "known_error": "On oxides and fluorides with a U it was mostly too low, and came within a quarter of the measured ordering temperature for 7 of 9 in our first test but only 1 of 11 in a second, where it gave 0.1 to 2 times the measured one, and it was far too high for a ferromagnetic iodide."}, "notes": ["These values belong to the calculated collinear order, which may well not be the real one, and another order would have others.", "The couplings are from the energies of collinear orders, with the relaxed crystal held. 10 runs were made, in cells of up to 44 atoms. The k-meshes have 8 to 27 points.", "The Curie–Weiss temperature is much rougher than an ordering temperature, and can have the wrong sign where couplings compete.", "A coupling's neighbours are the number of such pairs that an atom of its first site has, on average.", "With the same couplings, quantum spins S would have mean-field and Curie–Weiss temperatures (S + 1)/S times as large as these classical ones.", "With a U the couplings and magnons may still be too strong. Classical spins order too low, which can hide that in the temperature.", "The remaining notes are on the crystal's structure and ground state.", "In our tests on five chlorides and bromides, the gap in r²SCAN with a U was up to 1.5 eV too narrow.", "r²SCAN+U+rVV10 can choose the wrong magnetic order, or give one to a crystal that really has none."], "caution": "Some of these results are doubtful; see the notes after them.", "values": {"neel_temperature_K": 1.1, "mean_field_temperature_K": 1.4, "curie_weiss_temperature_K": 0.14, "model_keeps_the_order": true, "magnon_bandwidth_meV": 0.37, "mean_spins_with_what_they_induce_μB": {"V": 3.0}, "chief_couplings": [{"pair": "V–V", "distance_Å": 7.63, "neighbours": 6, "spins": "opposed", "J_meV": -0.01}, {"pair": "V–V", "distance_Å": 7.71, "neighbours": 2, "spins": "opposed", "J_meV": -0.06}, {"pair": "V–V", "distance_Å": 8.84, "neighbours": 6, "spins": "parallel", "J_meV": 0.03}]}, "structure": {"cell": {"a": 12.45, "c": 15.421}, "sites": [["K", "6a", 0, 0, 0.25], ["K", "18e", 0.3789, 0, 0.25], ["V", "6b", 0, 0, 0], ["Br", "36f", 0.0325, 0.1902, 0.3997]], "relaxed_in": "r²SCAN+U+rVV10 (U = 1 eV on V)", "starting_structure": "a guess, made by putting other elements into another crystal's structure, and relaxing or resizing it with learned potentials"}, "ground_state": {"method": "r²SCAN+U+rVV10", "program": "dft", "energy_above_hull_meV_per_atom": 0, "magnetic_order": "antiferromagnetic", "kind_of_order_is_decided_in_this_method": false}, "notes_on_the_results": {"notes": ["They are fitted to E = −Σ J e·e over pairs of unit vectors, so a positive J favours parallel spins. There are 3 couplings, out to 8.8 Å, which take in those of longer bonds. The fit misses the energies by 0.00 meV per spin, where those energies span 0.28 meV per spin.", "All of one atom's couplings add up to: V +0.36 meV. In such a sum each counts as positive where it favours this order. In the model, parallel spins lie 0.16 meV per spin above this order, with the structure held.", "In the model this order is stable against every small turn, so no spiral, canting or other order lies lower.", "The order's stiffness depends on distant couplings, which stand in for all longer ones, so the Monte Carlo's figure is rough.", "The magnons are from linear spin-wave theory without anisotropy, and long waves travel at 0.15 km/s in the fastest direction and 0.10 in the slowest. But the long waves depend too much on distant couplings for that to be given as a value.", "The remaining notes are on the crystal's structure and ground state.", "The magnetic order is undecided, since the lowest states are too close to rank with confidence. The spins lie 7.6 Å or more apart and hardly couple, so they would be paramagnetic at all but the lowest temperatures.", "The gap depends on the order: in r²SCAN+U+rVV10 and on the same k-points, another state, with a net moment of 3.0 μB per formula unit, has a gap that is 0.09 eV narrower."]}, "run_times": {"this_property": ["r²SCAN+U+rVV10 single point, 10 runs (spin-polarised): from 15 s to 51 s (both of those: 44 atoms, 12 k-points) on 16 vCPUs (Intel Xeon), summing to 4.2 min.", "UppASD, classical Heisenberg Monte Carlo temperature scan with the model's ground state and spin waves (2 spins and 14 couplings per cell, supercells of some thousands of spins): 17 s on 16 vCPUs (Intel Xeon).", "Together these used 73 vCPU-minutes."]}}